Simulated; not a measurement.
{"formula": "BaIn(BF4)F2", "space_group": "P1", "property": "infrared spectrum", "method": {"name": "r²SCAN, from the harmonic vibrations at Γ and the Born charges", "program": "dft", "known_error": "In our tests of r²SCAN on 200 measured infrared and Raman lines of 41 crystals, half of the frequencies were within 1.6% and nine in ten within 7%, soft ones worst, but no intensity was compared with a measurement."}, "notes": ["By symmetry, the optical modes are 24A, seen in both Raman and infrared spectra.", "Only a few kinds of bond are examined in naming a mode's motion, so it may also stretch others.", "The lines are at their harmonic, transverse frequencies. Stability away from Γ wasn't calculated. Intensities are areas, averaged over directions and for a mole of the formula as it's written. A relative one has the largest as 100. Only the main shares of the kinetic energy are given.", "The remaining notes are on the crystal's structure and ground state.", "The gap of a halide in r²SCAN is typically 25 to 35% too narrow, by our tests."], "caution": "Some of these results are doubtful; see the notes after them.", "structure": {"cell": {"a": 4.511, "b": 4.8, "c": 7.401, "alpha": 70.74, "beta": 73.52, "gamma": 90.17}, "sites": [["Ba", "1a", 0, 0, 0], ["In", "1a", 0.63, 0.7345, 0.6176], ["B", "1a", 0.2752, 0.3627, 0.2911], ["F", "1a", 0.1318, 0.5813, 0.8339], ["F", "1a", 0.2669, 0.202, 0.4864], ["F", "1a", 0.3943, 0.6591, 0.2364], ["F", "1a", 0.4608, 0.2396, 0.1544], ["F", "1a", 0.589, 1.0221, 0.8134], ["F", "1a", 0.9752, 0.361, 0.2693]], "relaxed_in": "r²SCAN", "starting_structure": "a calculated one from the Alexandria database"}, "values": {"infrared_active_lines": 24, "strongest_line_cm-1": 1109, "its_intensity_km_per_mol": 772, "total_intensity_km_per_mol": 3305, "highest_polar_longitudinal_frequency_cm-1": 1158, "lines": [{"frequency_cm-1": 52, "symmetry": "A", "relative_intensity": 1, "raman_active": true, "kinetic_energy": "F 45%, In 44%"}, {"frequency_cm-1": 66, "symmetry": "A", "relative_intensity": 2, "raman_active": true, "kinetic_energy": "F 53%, In 35%"}, {"frequency_cm-1": 82, "symmetry": "A", "relative_intensity": 0, "raman_active": true, "kinetic_energy": "In 46%, Ba 42%"}, {"frequency_cm-1": 86, "symmetry": "A", "relative_intensity": 5, "raman_active": true, "kinetic_energy": "F 68%"}, {"frequency_cm-1": 93, "symmetry": "A", "relative_intensity": 4, "raman_active": true, "kinetic_energy": "F 90%", "motion": "turns BF₄ groups"}, {"frequency_cm-1": 95, "symmetry": "A", "relative_intensity": 3, "raman_active": true, "kinetic_energy": "F 68%, Ba 16%"}, {"frequency_cm-1": 104, "symmetry": "A", "relative_intensity": 9, "raman_active": true, "kinetic_energy": "F 75%, Ba 19%"}, {"frequency_cm-1": 115, "symmetry": "A", "relative_intensity": 3, "raman_active": true, "kinetic_energy": "F 48%, In 27%, Ba 25%"}, {"frequency_cm-1": 122, "symmetry": "A", "relative_intensity": 7, "raman_active": true, "kinetic_energy": "F 65%, Ba 30%"}, {"frequency_cm-1": 135, "symmetry": "A", "relative_intensity": 12, "raman_active": true, "kinetic_energy": "F 94%"}, {"frequency_cm-1": 161, "symmetry": "A", "relative_intensity": 14, "raman_active": true, "kinetic_energy": "F 80%"}, {"frequency_cm-1": 215, "symmetry": "A", "relative_intensity": 4, "raman_active": true, "kinetic_energy": "F 95%"}, {"frequency_cm-1": 229, "symmetry": "A", "relative_intensity": 24, "raman_active": true, "kinetic_energy": "F 95%", "motion": "stretches In–F"}, {"frequency_cm-1": 245, "symmetry": "A", "relative_intensity": 15, "raman_active": true, "kinetic_energy": "F 93%"}, {"frequency_cm-1": 287, "symmetry": "A", "relative_intensity": 29, "raman_active": true, "kinetic_energy": "F 92%", "motion": "stretches In–F"}, {"frequency_cm-1": 352, "symmetry": "A", "relative_intensity": 0, "raman_active": true, "kinetic_energy": "F 100%", "motion": "bends BF₄ groups"}, {"frequency_cm-1": 356, "symmetry": "A", "relative_intensity": 0, "raman_active": true, "kinetic_energy": "F 100%", "motion": "bends BF₄ groups"}, {"frequency_cm-1": 521, "symmetry": "A", "relative_intensity": 2, "raman_active": true, "kinetic_energy": "F 92%", "motion": "bends BF₄ groups"}, {"frequency_cm-1": 523, "symmetry": "A", "relative_intensity": 1, "raman_active": true, "kinetic_energy": "F 92%", "motion": "bends BF₄ groups"}, {"frequency_cm-1": 528, "symmetry": "A", "relative_intensity": 2, "raman_active": true, "kinetic_energy": "F 92%", "motion": "bends BF₄ groups"}, {"frequency_cm-1": 776, "symmetry": "A", "relative_intensity": 0, "raman_active": true, "kinetic_energy": "F 100%", "motion": "stretches B–F symmetrically"}, {"frequency_cm-1": 1000, "symmetry": "A", "relative_intensity": 93, "raman_active": true, "kinetic_energy": "B 80%, F 20%", "motion": "stretches B–F antisymmetrically"}, {"frequency_cm-1": 1024, "symmetry": "A", "relative_intensity": 95, "raman_active": true, "kinetic_energy": "B 80%, F 20%", "motion": "stretches B–F antisymmetrically"}, {"frequency_cm-1": 1109, "symmetry": "A", "relative_intensity": 100, "raman_active": true, "kinetic_energy": "B 80%, F 20%", "motion": "stretches B–F antisymmetrically"}]}, "ground_state": {"method": "r²SCAN", "program": "dft", "energy_above_hull_meV_per_atom": 52, "magnetic_order": "none"}, "notes_on_the_results": {"notes": ["The second strongest line, at 1024 cm⁻¹, is 95% as strong as the strongest, so a small error could make them change places.", "The Born charges, as means over directions and each element's atoms, are 2.75 for Ba, 1.64 for In, 2.51 for B and −1.15 for F. A line's dipole needn't follow from the mean Born charges, since their principal values run from 1.09 to 2.00 for In and from −1.96 to −0.68 for F.", "The remaining notes are on the crystal's structure and ground state.", "The crystal's relaxation moved far from the starting structure."]}, "run_times": {"this_property": ["r²SCAN DFPT Γ-point phonons, permittivity and Born charges with their ground state (9 atoms, 72 k-points, further k-points of its own for the field's response): 46 s on 16 vCPUs (Intel Xeon)."]}}